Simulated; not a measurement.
{"molecule": "CS2", "what": "The cross section and rate for the ionisation of carbon disulfide by electrons, with its polarisability, in the gas", "formula": "CS2", "about": "Each species is calculated as one molecule in vacuum, in its lowest form found. Molecules are chosen to fill series, and some have never been made.", "series": ["The ions of CO2 and its sulfur analogues, in the gas", "The ions of MS2, in the gas"], "method": {"structure": "The lowest form found of the neutral, a singlet, from starts that the learned potential OrbMol-v2 proposed. It was relaxed in ωB97X-D3(BJ), in PySCF.", "cross_section": "The binary-encounter-Bethe (BEB) model of Kim and Rudd (Phys. Rev. A 50, 3954), a formula with no fitted constant, on the binding and kinetic energies of Hartree–Fock orbitals from PySCF 2.15.1. Those are in def2-TZVP. The level with the largest share (95%) of the orbital that ωB97X-D3(BJ)'s ion lacks is moved to ωB97M-V's vertical ionisation energy, as is any that lies above that, and the others keep Hartree–Fock's energies, which are often too deep. The rates depend strongly on those levels, so they're rougher than the peak. It's the total over all the ions that a collision gives, but leaves out excitation followed by autoionisation. Orbitals of like energies are listed together. Atoms beyond Ne have that basis uncontracted, and SBKJC core potentials, after Huo and Kim (Chem. Phys. Lett. 319, 576). Ionisation from those cores is left out.", "on_G₀W₀'s_levels": "The same sum, on ωB97X-D3(BJ)'s orbitals in that basis, with their binding energies from PySCF's G₀W₀ (density-fitted, by analytic continuation), and with no level moved. Each estimates a band of the photoelectron spectrum, without spin–orbit coupling, though beyond about 20 eV a real band often breaks up into satellites. Levels that DFT puts deeper than 40 eV only keep DFT's energies, and are marked so. A level's make-up is Löwdin's, in the free atoms' orbitals.", "dipole_and_polarisability": "ωB97M-V without its VV10 term, in PySCF, with all electrons in x2c-TZVPPall and diffuse functions. The polarisability is the electronic part alone, from the dipole in small static fields."}, "checks_against_measurements": ["On 13 measured peak cross sections of main-group molecules (etchants, CO2 and halides of Si, Ga, Ge and Sn), BEB on Hartree–Fock's levels is off by a mean of 1.54 Å² (20.6%), and it misses the limits that were set beforehand (20% in values, 50% in their differences, and 85% of those with the right sign). Its mean signed error is -9.8%, and its largest is 3.71 Å². Its differences between related molecules are 38% off, and 10 of the 11 that are clearly not zero have the right sign. On those 13, BEB on G₀W₀'s levels is off by 22.7%, and misses the limits too. On 7 more (alcohols, oxides of nitrogen and C2H2), which are too few to judge, the two are off by 12.5% and 20.6%, or 16.1% and 19.5% with a rough value for SiMe4.", "The rates, and the cross sections away from the peak, aren't checked.", "On 240 measured photoelectron bands up to 20 eV, of 50 small closed-shell molecules with no metal (matched in order), G₀W₀ is off by a mean of 0.24 eV (1.6%) and at most 1.0 eV, which passes the limit of 3% that was set beforehand. On 58 measured first bands of closed shells, many with heavy atoms, G₀W₀ is off by a mean of 0.15 eV (1.3%) and at most 0.5 eV, which passes the limit of 3% that was set beforehand. Radicals' aren't checked.", "On 16 measured polarisabilities (of hydrides, halides, three metallocenes and OsO4), ωB97M-V is off by a mean of 0.31 Å³ (3.6%), which passes the limit of 6% that was set beforehand, as do its trends. It had no case like this one, so this counts as unchecked."], "vertical_ionisation_energy_eV": {"ωB97M-V": 9.99, "PBE0-D3(BJ)": 10.03, "r²SCAN-D4": 10.05, "B2GP-PLYP-D3(BJ)": 10.15, "CCSD(T)": 10.07}, "Hartree–Fock_orbitals_[binding_eV,kinetic_eV,electrons]": [[10.1, 19.2, 4, "moved to the ionisation energy"], [14.3, 21.3, 4], [15.9, 27.0, 2], [18.4, 25.5, 2], [27.8, 19.0, 2], [31.2, 27.9, 2], [310.1, 436.2, 2]], "BEB_cross_section_Å²": {"10 eV": 0.00492, "12 eV": 0.713, "15 eV": 1.77, "20 eV": 3.79, "30 eV": 6.36, "50 eV": 8.19, "70 eV": 8.37, "100 eV": 7.89, "200 eV": 5.97, "500 eV": 3.38, "1000 eV": 2.01}, "its_peak": {"eV": 64, "Å²": 8.39}, "BEB_rate_coefficient_for_Maxwellian_electrons_m³_per_s": {"kT = 2 eV": {"value": 3.2e-16, "with_the_methods'_highest_and_lowest_ionisation_energies": [2.9e-16, 3.2e-16]}, "kT = 3 eV": {"value": 2.4e-15, "with_the_methods'_highest_and_lowest_ionisation_energies": [2.2e-15, 2.4e-15]}, "kT = 5 eV": {"value": 1.4e-14, "with_the_methods'_highest_and_lowest_ionisation_energies": [1.3e-14, 1.4e-14]}, "kT = 10 eV": {"value": 6.6e-14, "with_the_methods'_highest_and_lowest_ionisation_energies": [6.4e-14, 6.6e-14]}}, "on_G₀W₀'s_levels": {"G₀W₀_levels_[binding_eV,kinetic_eV,electrons,make-up]": [[10.1, 19.7, 4, "99% S 3p"], [13.5, 22.5, 4, "49% S 3p, 48% C 2p"], [14.7, 27.3, 2, "59% S 3p, 24% S 3s"], [16.8, 26.4, 2, "46% S 3s, 40% S 3p"], [23.6, 18.5, 2, "51% S 3s, 46% C 2p"], [26.4, 27.7, 2, "45% S 3s, 43% C 2s"], [283.2, 435.5, 2, "100% C 1s", "DFT's"]], "BEB_cross_section_Å²": {"12 eV": 0.638, "15 eV": 1.82, "20 eV": 4.05, "30 eV": 6.85, "50 eV": 8.81, "70 eV": 8.98, "100 eV": 8.44, "200 eV": 6.37, "500 eV": 3.59, "1000 eV": 2.14}, "its_peak": {"eV": 64, "Å²": 9.01}, "BEB_rate_coefficient_for_Maxwellian_electrons_m³_per_s": {"kT = 2 eV": 3.1e-16, "kT = 3 eV": 2.4e-15, "kT = 5 eV": 1.5e-14, "kT = 10 eV": 7e-14}, "agreement": "Its first level, at 10.12 eV, is 1% above ωB97M-V's vertical ionisation energy without its spin–orbit shift. Its peak is 7% above that on Hartree–Fock's levels, and its rate at kT = 3 eV is 1% above theirs."}, "in_ωB97M-V": {"dipole_moment_D": 0.0, "mean_polarisability_Å³": 8.36}, "atoms_in_ωB97X-D3(BJ)_Å": "C 0.000 0.000 0.000; S -0.800 0.834 1.027; S 0.800 -0.834 -1.027", "run_times": ["ωB97X-D3(BJ) relaxations of a neutral species, with its vibrations, and its single points in four functionals and with spin–orbit coupling, and its ions at that structure, its Hartree–Fock orbitals and its dipole in small fields, in PySCF (3 atoms): 64 s on 4 vCPUs (AMD EPYC).", "ωB97X-D3(BJ) single points of a neutral and its cation, with the neutral's Hartree–Fock orbitals and G0W0 levels, in PySCF (3 atoms): 17 s on 4 vCPUs (AMD EPYC)."]}